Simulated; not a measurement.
{"film": "amorphous In–Ga–Zn oxide (In:Ga:Zn = 5:1:6)", "defect": "one H in an oxygen vacancy", "method": "Plane-wave PAW DFT in VASP 6.6.1, with the potentials In_d, Ga_d_GW, Zn, O and H, at 450 eV, in a periodic amorphous cell of about 72 metal atoms, made self-consistent at the one k-point (¼, ¼, ¼). Each run begins with a rough one in PBEsol, which in a charged cell gives a BRMIX warning, as it starts from neutral atoms. Every run is a single point at a structure that r²SCAN relaxed in our DFT code, in a cell that a learned potential had quenched. A defect's structure is a minimum from a search about one site. It needn't be the lowest there, nor its charge the stable one. The cell has one defect for about 100 O, and a uniform background cancels any charge. Its O are matched to the perfect film's by the least movement, which also names any vacant site, and a distance from the defect is from the nearest of that site and its H. r²SCAN and LAK are meta-GGAs, and HSE06 is a screened hybrid. A quadrupole coupling, as NMR sees it, is C_Q = eQV_zz/h, where V_zz is the largest principal value in size of the electric field gradient at the nucleus, with the atoms at rest and no spin. η is that tensor's asymmetry, from 0 to 1, and near 1 the sign of C_Q means little. Q is 2.85783 for ²H, −25.58 for ¹⁷O, 772 for ¹¹⁵In, 107 for ⁷¹Ga and 122 for ⁶⁷Zn, in mb (Pyykkö, Mol. Phys. 116, 1328, 2018), the last good to 8%. The cores are frozen, so their polarisation is left out. The atoms described are any H, any hydroxyl's O, the nearest metal to any H on metal and, where electrons are trapped, the nearby metal or pair of metals whose spheres gain most s electrons in r²SCAN. Beside an H, those must also match the metals that hold the electrons in our DFT code. If that leaves no O or no metal, the most changed one is added, which is that within 4 Å whose 1s level the defect moves most, up or down. In, Ga and Zn count as bonded to O within 2.65, 2.35 and 2.5 Å, and to H within 2.45, 2.2 and 2.25, and H to O within 1.3.", "film's_making": "The film is modelled by 7 cubic, periodic and stoichiometric cells of 162 atoms, with no surface and no hydrogen of their own. A learned potential cooled each from a melt, at 10 K/ps from 1,900 to 700 K, at no pressure. 1 more of this film's cells was dropped for beginning to crystallise. r²SCAN relaxed the cells to zero pressure, though a cube keeps a shear stress of about 1 GPa, and aged them: it put a vacancy (neutral, and +2) or a proton at each O, or a hydride beside each metal atom, relaxed, undid that and relaxed again, and kept any form that was over 0.04 eV lower with no O–O or metal–metal bond. A wider search can still find lower ones. A sputtered or ALD film isn't made so, and its structure may differ.", "known_errors": "Against PySCF's r²SCAN with all electrons in 11 small molecules, the gradients at In, Ga and Zn were on average 10 to 12% too small with the usual potentials, and 2 to 4% with semicore ones, which free the next s and p shells. With either they were about 4% too small at O, and 3% too large at H. In four cells of amorphous InGaZnO₄, semicore potentials raised In's by 10%, Ga's by 9% and Zn's by 4%. No value here is corrected for that. In five defects' cells with the usual potentials, a cutoff of 600 eV or four k-points moved an element's in r²SCAN by under 1% on average. No larger cell was tried, and no second code has repeated a film.", "lab_check": "Against seven measured couplings of Zn, Ga and O in crystalline oxides and hydroxides, r²SCAN's median miss was 20%, which misses our bar of 15%, LAK's 20% and HSE06's 18%. r²SCAN's were 20 to 26% too small at three Ga, 43% at the one Zn, and up to 17% too large at three O. With semicore potentials, which we tried afterwards, its median miss was 18%. We found none at In or H, or in a film.", "series": "Quadrupole couplings: single H atoms in oxygen vacancies in amorphous In–Ga–Zn oxide (In:Ga:Zn = 5:1:6)", "cell": {"name": "cell 4, site 81, from a later search", "atoms_with_no_defect": "In30 Ga6 Zn36 O90", "side_Å": 12.75, "film's_density_g/cm³": 6.14}, "charge": "−1", "hydrogen_is": "H on metal", "metals_about_the_vacant_site_in_the_perfect_film": "In2Zn2", "atoms_within_4_Å_of_the_defect_or_described_below,_by_their_numbers_in_this_cell,_xyz_in_Å": "the vacant site: 1.94 0.43 0.62; H 161: 0.00 0.00 0.00; In 1: 2.71 -0.66 1.15; Zn 62: 0.18 0.07 1.86; In 12: -0.77 0.75 -1.69; O 96: -1.60 -0.81 1.56; O 146: 0.85 2.07 -1.23; Zn 64: 3.74 2.24 1.20; In 26: -1.41 -2.22 0.01; O 120: 3.60 0.79 2.63; Zn 43: 0.67 2.76 0.64; In 20: 2.54 1.02 -1.90; Zn 41: -2.13 1.12 1.17; O 157: -1.89 -1.03 -1.67; O 103: -0.54 2.05 1.98; O 126: -2.13 1.98 -0.59; O 104: 3.88 2.30 -0.79; O 100: 0.80 -0.13 -2.95; O 92: 1.43 -2.28 1.93; O 109: 3.08 -1.09 -1.95; O 147: 4.54 -1.44 0.35; O 74: 2.32 3.59 1.34; O 81: 0.14 -3.14 -0.94; O 145: 0.82 -0.15 3.73; In 14: 1.19 -2.16 -2.40; Zn 71: 2.33 1.07 4.07; Zn 48: 5.59 0.17 -0.20; O 82: 5.67 1.53 1.31", "about_this_form": ["This form is a minimum in r²SCAN, but not in HSE06. Relaxing it in HSE06 in our DFT code led to another structure, with a move of 1.2 Å and a formation energy about 0.2 eV lower. All values here, HSE06's included, are at r²SCAN's structure.", "A wider search in r²SCAN has since found a lower form at this site and charge.", "In r²SCAN this form's highest filled level lies over the conduction edge or within 0.3 eV of it, so in a larger cell the band may take its electrons.", "Its H is bonded as at charge +1, and metals nearby trap the two further electrons. Except in Ga-rich films with no In, such forms nearly always lie over their site's form at +1 in HSE06, even with the Fermi level at the conduction edge."], "nuclei": [{"nucleus": "²H of atom 161", "is": "an H on metal", "neighbours_(and_how_many_O_each_metal_has)": "Zn at 1.87 Å (3 O), In at 2.00 Å (5 O); nearest O at 2.38 and 2.55 Å", "C_Q_MHz": {"r²SCAN": 0.038, "LAK": 0.04, "HSE06": 0.041}, "η": {"r²SCAN": 0.11, "LAK": 0.11, "HSE06": 0.13}}, {"nucleus": "¹⁷O of atom 92", "is": "the most changed O within 4 Å", "neighbours_(and_how_many_O_each_metal_has)": "In at 2.12 Å (5 O), In at 2.15 Å (6 O), In at 2.21 Å (3 O)", "from_the_defect_Å": 3.06, "in_the_perfect_film": "In at 2.10 Å (5 O), In at 2.13 Å (5 O), In at 2.17 Å (6 O)", "moved_from_there_Å": 0.13, "in_the_perfect_film_in_r²SCAN": {"C_Q_MHz": 3.46, "η": 0.56}, "C_Q_MHz": {"r²SCAN": 4.43, "LAK": 4.03, "HSE06": 4.63}, "η": {"r²SCAN": 0.44, "LAK": 0.42, "HSE06": 0.38}}, {"nucleus": "⁶⁷Zn of atom 62", "is": "the nearest metal to an H on metal", "neighbours": "O at 1.99, 2.01 and 2.12 Å; H at 1.87 Å; nearest metal Zn at 2.64 Å", "from_the_defect_Å": 1.87, "in_the_perfect_film": "O at 1.98, 1.99, 2.02 and 2.08 Å; nearest metal Zn at 2.78 Å", "moved_from_there_Å": 0.28, "in_the_perfect_film_in_r²SCAN": {"C_Q_MHz": 12.6, "η": 0.06}, "C_Q_MHz": {"r²SCAN": -18.0, "LAK": -18.3, "HSE06": -18.6}, "η": {"r²SCAN": 0.36, "LAK": 0.38, "HSE06": 0.39}}, {"nucleus": "¹¹⁵In of atom 1", "is": "a metal with a share of the trapped electrons", "neighbours": "O at 2.14, 2.21 and 2.25 Å; nearest metal Zn at 2.72 Å", "from_the_defect_Å": 1.44, "in_the_perfect_film": "O at 2.09, 2.10, 2.12, 2.14 and 2.48 Å; nearest metal Zn at 2.93 Å", "moved_from_there_Å": 0.72, "s_electrons_gained_in_r²SCAN": 0.23, "in_the_perfect_film_in_r²SCAN": {"C_Q_MHz": 200, "η": 0.72}, "C_Q_MHz": {"r²SCAN": 190, "LAK": 186, "HSE06": 196}, "η": {"r²SCAN": 0.84, "LAK": 0.91, "HSE06": 0.87}}], "other_atoms_within_4_Å": {"columns": "the atom (and its neighbours), its distance from the defect in Å, C_Q in MHz in the perfect film in r²SCAN, the same here in r²SCAN, LAK and HSE06, and η here in r²SCAN", "rows": ["In 12 (5 O and 1 H, was 5 O) 2.00 229 105 -104 -110 0.99", "O 96 (InZn3) 2.37 -2.45 -3.33 3.19 -3.49 0.94", "O 146 (In2Zn2) 2.55 1.17 1.97 1.95 1.97 0.84", "Zn 64 (4 O, was 5 O) 2.62 17.6 36.1 36.8 36.2 0.22", "In 26 (5 O) 2.63 193 -224 -223 -235 0.78", "O 120 (InZn3) 2.63 -2.47 -1.45 -1.27 -1.29 0.76", "Zn 43 (4 O) 2.65 18.4 20.8 21.2 21.1 0.48", "In 20 (5 O, was 6 O) 2.66 174 -212 -210 -221 0.93", "Zn 41 (4 O) 2.68 -13.7 12.6 13.0 13.1 0.98", "O 157 (In2Zn) 2.73 4.95 4.17 3.77 4.40 0.09", "O 103 (Zn4) 2.90 -2.85 3.43 3.27 3.55 0.70", "O 126 (InGaZn) 2.97 4.19 3.77 3.46 3.96 0.77", "O 104 (InGaZn) 3.04 -4.79 4.93 4.68 5.11 0.78", "O 100 (In3Ga) 3.06 -2.19 2.12 2.10 2.11 0.67", "O 109 (In4) 3.20 3.66 4.21 4.04 4.38 0.65", "O 147 (In2Zn2) 3.22 3.20 2.61 2.46 2.65 0.62", "O 74 (InZn3) 3.26 3.53 3.03 2.85 3.17 0.36", "O 81 (In2Zn) 3.28 5.15 5.43 5.00 5.70 0.54", "O 145 (InZn3) 3.35 -1.14 1.45 1.34 1.51 0.79", "In 14 (5 O) 3.44 114 126 125 135 0.69", "Zn 71 (4 O) 3.52 13.2 12.7 13.2 13.3 0.60", "Zn 48 (4 O) 3.75 15.7 15.1 15.6 15.5 0.32", "O 82 (InZn3) 3.95 3.39 2.57 2.29 2.77 0.50"]}, "run_times": ["r²SCAN ground state, with core levels and field gradients, in VASP, 2 runs (162 atoms): 558 to 669 s each on 16 vCPUs (AMD EPYC).", "LAK ground state, with core levels and field gradients, in VASP (162 atoms): 672 s on 16 vCPUs (AMD EPYC).", "HSE06 ground state, with core levels and field gradients, in VASP (162 atoms): 2,347 s on 16 vCPUs (Intel Xeon)."]}